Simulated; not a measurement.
{"formula": "Sr2LaAgSe4", "space_group": "P2/m", "property": "orbital make-up of the electronic states", "method": {"name": "r²SCAN+rVV10, with Löwdin's projections of the states", "program": "our DFT code", "known_error": "In our tests on 61 crystals, our DFT code and VASP agreed within 0.05 eV on a centre and 1 point on a share nine times in ten, but another choice of orbitals often changes a share by 10 to 60% of itself, and typically moves a centre by 0.1 eV, or by 0.3 for an early metal's d and 0.7 for a metal's p."}, "notes": ["Our DFT code projects the states on free atoms' orbitals, made orthogonal by Löwdin's method, and our own script averages over energy, so counts and shares are approximate.", "A shell's centre is the mean energy of the middle 80% of its filled states, over all its element's atoms, and its marks are the means around their 10% and 90% points. Its count includes its share of the bonds, so a formally empty shell has one too.", "Energies are from the valence-band top, and states are counted down to −12 eV, or −17 for La 5d and Se 4p. A shell may have gaps between its marks, so its centre is a mean and needn't be a level. Weight in a distant band can pull a mark far out, and the centre too.", "The shares of the highest filled and the lowest empty state are means over any states that are degenerate with them. Those within 0.3 eV can differ, since a flatter band nearby can outweigh that state.", "The rest of the states lies in shells that aren't named, such as most elements' outer s, or in no orbital, as between the atoms. Most metals' empty p shells aren't projected on, so their neighbours' counts and shares take in part of that weight.", "The empty d shell of Sr is projected on for the shares, and not for the counts.", "The d shells of Sr and La are wide enough to take in part of the neighbours' states, so their weight in the filled states can be too high.", "The f shell of La is empty in the free atom, so its count is mixed in from other states, and its weight in the filled states depends much on the projection.", "These states are calculated without spin–orbit coupling, which would split Se 4p.", "The remaining notes are on the crystal's structure and ground state.", "r²SCAN+rVV10 puts Cu's and Ag's filled d levels too high, so such a compound's gap is typically 0.6 to 1.1 eV too narrow, and can close."], "values": {"filled_shells": {"Ag 4d": {"electrons_per_atom": 9.9, "centre_eV": -2.74, "lower_mark_eV": -3.3, "upper_mark_eV": -1.2}, "La 5d": {"electrons_per_atom": 1.8, "centre_eV": null, "lower_mark_eV": null, "upper_mark_eV": -1.5}, "La 4f": {"electrons_per_atom": 0.2, "centre_eV": -1.5, "lower_mark_eV": -2.8, "upper_mark_eV": -0.6}, "Se 4p": {"electrons_per_atom": 5.1, "centre_eV": -2.06, "lower_mark_eV": -3.3, "upper_mark_eV": -0.7}}, "shares_within_0.3_eV_of_the_valence_band_top_percent": {"Se 4p": 70, "Ag 4d": 19, "Sr 4d": 5, "La 5d": 2, "La 4f": 1, "the rest": 3}, "shares_within_0.3_eV_of_the_conduction_band_bottom_percent": {"La 5d": 58, "Sr 4d": 33, "Se 4p": 3, "La 4f": 2, "the rest": 3}, "shares_of_the_highest_filled_state_percent": {"Se 4p": 75, "Ag 4d": 19, "Sr 4d": 3, "La 4f": 2, "the rest": 1}, "shares_of_the_lowest_empty_state_percent": {"La 5d": 57, "Sr 4d": 37, "Se 4p": 1, "Ag 4d": 1, "the rest": 3}}, "structure": {"cell": {"a": 7.376, "b": 4.361, "c": 7.502, "beta": 109.86}, "sites": [["Ag", "1a", 0, 0, 0], ["Sr", "1f", 0, 0.5, 0.5], ["Sr", "1g", 0.5, 0, 0.5], ["La", "1e", 0.5, 0.5, 0], ["Se", "2m", 0.2544, 0, 0.7573], ["Se", "2n", 0.2452, 0.5, 0.2365]], "relaxed_in": "r²SCAN+rVV10", "starting_structure": "a calculated one from the Alexandria database"}, "ground_state": {"method": "r²SCAN+rVV10", "program": "our DFT code", "energy_above_hull_meV_per_atom": 89, "magnetic_order": "none"}, "notes_on_the_results": {"notes": ["Part of La 5d lies far down, among the s bands, which pull its lower mark down to −11.3 eV, and can pull its centre too, which comes out at −3.34 eV, so neither is given as a value."]}, "run_times": {"this_property": ["Our DFT code, r²SCAN+rVV10 single point with density of states, 2 runs (8 atoms, 96 k-points, 832-point k-mesh for the density of states): 25 to 28 s each on 16 vCPUs (AMD EPYC).", "Of these, the runs added for the analysis of the shells (methods run: r²SCAN+rVV10) used 7.5 vCPU-minutes.", "Of these, the runs added for the analysis of the band edges (methods run: r²SCAN+rVV10) used 6.7 vCPU-minutes.", "A calculation may also rest on runs that weren't added for it."]}}